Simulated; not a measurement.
{"formula": "Cd3BeTe4", "space_group": "I-42m", "property": "doping limits", "method": {"name": "r²SCAN+rVV10 supercells of the charged native defects, at one k-point, corrected for their size, and set against HSE06's band edges", "program": "VASP 6.6.1, with our DFT code for the band edges and the permittivity, and pydefect 0.10.1 for the correction", "known_error": "Where two crystals' limits differed by 0.75 eV or more, the one with the lower value had reached the higher measured carrier density in 26 of 26 p-type pairs, mostly against three oxides, and 36 of 47 n-type ones, and in wide gaps the limits can be too hopeful by 0.7 eV or more."}, "notes": ["The limits are from vacancies of Cd, Be and Te; interstitial Cd, Be and Te; the antisites Te on Cd, Te on Be, Cd on Te and Be on Te. Net charges are in brackets, with any spin. With its electrons paired, each is taken at its usual charges, or, if it has none, at growing charges of both signs, up to one that is too great for it, and beyond 4 only as far as its ions' full charges lead. Unpaired electrons are tried where one of those states has a level for them. A listed state needn't be the defect's stable one anywhere in the gap, and at a high charge may include carriers that the host traps beside it. The supercell has 48 atoms, and its images lie 11.8 Å apart. There, at one mean-value k-point, away from Γ, VASP relaxed 55 defect structures with PBEsol, and then, with r²SCAN+rVV10, each defect's best at each charge that it held. A relaxation stops, often at its first step in the second functional, once it is predicted to gain under 4 meV more in the first or 8 meV in the second, and that gain is counted. One that runs out of steps may have up to 50 meV left. The size correction (after Kumagai and Oba) uses a static permittivity of 10.1 to 10.4 by axis.", "A limit is the Fermi level at which the first of these native defects costs nothing, and says nothing of whether a dopant dissolves or is shallow.", "The remaining notes are on the crystal's structure and ground state.", "The gap in r²SCAN+rVV10 is typically 20 to 30% too narrow, by our tests.", "With spin–orbit coupling a gap in r²SCAN+rVV10 is usually too narrow, so it needn't be nearer the real one than the gap without."], "caution": "Some of these results are doubtful; see the notes after them.", "structure": {"cell": {"a": 6.305, "c": 12.496}, "sites": [["Cd", "2a", 0, 0, 0], ["Cd", "4d", 0, 0.5, 0.25], ["Be", "2b", 0, 0, 0.5], ["Te", "8i", 0.2248, 0.2248, 0.3857]], "relaxed_in": "r²SCAN+rVV10", "starting_structure": "a calculated one from the Alexandria database"}, "values": {"host_band_gap_eV": 2.07, "p_type_limit_above_valence_band_eV": -0.45, "n_type_limit_below_conduction_band_eV": 0.3, "growth_for_these_limits": "the best for each doping"}, "ground_state": {"method": "r²SCAN+rVV10", "program": "our DFT code", "energy_above_hull_meV_per_atom": 15, "magnetic_order": "none"}, "notes_on_the_results": {"notes": ["Aligned by the mean electrostatic potential, HSE06's valence-band top lies 0.23 eV below r²SCAN+rVV10's, and its conduction-band bottom 0.16 eV above r²SCAN+rVV10's, whose gap is 1.67 eV with the supercell's settings. These values leave out spin–orbit coupling, which narrows the ground state's gap by 0.27 eV. The chemical potentials are bounded by the crystal's competing phases, calculated in our DFT code with r²SCAN+rVV10 at 0 K. Any lower form of its own formula is ignored. These energies put the crystal 15 meV per atom above its competing phases of other formulas, which is within the functional's error, so it is taken as level with them, which narrows the chemical potentials' range or fixes them.", "p-type limit: −0.45 eV, counted from the valence-band top into the gap, and so inside the band. Only with the Fermi level there would interstitial Cd (2+) and Te on Cd (2+) cost nothing. This is with chemical potentials, counted from the elements at 0 K, of −0.99 eV for Cd, −0.88 eV for Be and −0.04 eV for Te, in equilibrium with solid BeTe from the Materials Project and solid CdTe from the Materials Project.", "In that growth, with the Fermi level at the valence-band top, the formation energies, in the order in which the donors would pin it, are 0.90 eV for interstitial Cd (2+), 0.90 eV for Te on Cd (2+), 0.94 eV for interstitial Be (2+), 1.10 eV for Te on Be (2+), 1.33 eV for the Te vacancy (2+), 3.08 eV for Be on Te (4+), 0.91 eV for Te on Cd (+, spin 1/2), 2.31 eV for Cd on Te (2+), 1.29 eV for Te on Be (+, spin 1/2), 4.36 eV for Be on Te (3+, spin 1/2), 3.57 eV for Be on Te (2+), 2.40 eV for the Te vacancy (+, spin 1/2), 2.44 eV for interstitial Cd (+, spin 1/2), 2.57 eV for interstitial Be (+, spin 1/2), 3.19 eV for Cd on Te (+, spin 1/2) and 4.45 eV for Be on Te (+, spin 1/2). Where a defect costs more at a greater charge, by these energies it never takes that charge with the Fermi level in the gap. Interstitial Cd (2+) has 4 Te at 2.80 Å, 2 Be at 3.20 Å and 4 Cd at 3.23 to 3.30 Å.", "n-type limit: 0.30 eV, counted from the conduction-band bottom into the gap. With the Fermi level there, the Be vacancy (2−) costs nothing. By HSE06's edges that is too near the edge to tell whether n-type doping is hindered. This is with chemical potentials, counted from the elements at 0 K, of −0.11 eV for Cd, 0.00 eV for Be and −0.92 eV for Te, in equilibrium with elemental Be, solid BeTe from the Materials Project and solid CdTe from the Materials Project.", "In that growth, with the Fermi level at the conduction-band bottom, the formation energies, in the order in which the acceptors would pin it, are −0.60 eV for the Be vacancy (2−), −0.48 eV for the Cd vacancy (2−), 0.99 eV for the Te vacancy (2−), 1.63 eV for the Te vacancy (3−, spin 1/2), 1.75 eV for Cd on Te (2−), 2.73 eV for Cd on Te (3−, spin 1/2), 0.92 eV for the Be vacancy (−, spin 1/2), 2.86 eV for Be on Te (3−, spin 1/2), 3.88 eV for Be on Te (4−), 4.02 eV for Cd on Te (4−), 1.14 eV for the Cd vacancy (−, spin 1/2), 2.36 eV for Be on Te (2−), 2.96 eV for interstitial Te (2−), 1.52 eV for the Te vacancy (−, spin 1/2), 1.80 eV for Cd on Te (−, spin 1/2), 2.81 eV for Be on Te (−, spin 1/2) and 3.08 eV for interstitial Te (−, spin 1/2). Where a defect costs more at a greater charge, by these energies it never takes that charge with the Fermi level in the gap. Around the Be vacancy (2−), its 4 nearest Te (at first 2.46 Å away) move about 0.1 Å inwards.", "Te on Cd (4+), Te on Cd (3+), Te on Be (4+), Te on Be (3+), Cd on Te (4+) and Cd on Te (3+) are left out, since each doesn't hold that charge here, and takes electrons from the valence band or from distant atoms. Whether a defect holds a charge was tested only in PBEsol or r²SCAN, so a state that is left out might be held with the Fermi level between r²SCAN's band edge and HSE06's. The p-type limit lies beyond r²SCAN's own band edge, so such a state could pin the Fermi level sooner. A hole or an electron in a wide orbital that is made of a band's own states is taken to move with that band's edge from r²SCAN to HSE06. The formation energies above include that change, which is 0.23 eV for the Cd vacancy (−, spin 1/2) and 0.23 eV for the Be vacancy (−, spin 1/2)."]}, "run_times": {"this_property": ["Our DFT code, r²SCAN single point, 2 runs (8 atoms): 8 s (36 k-points) and 11 s (147 k-points) on 4 vCPUs (AMD EPYC).", "Our DFT code, r²SCAN single point with band energies, 2 runs (8 atoms, 36 k-points): 7 s (bands at 3 k-points) and 16 s (bands at 39 k-points) on 4 vCPUs (AMD EPYC).", "Our DFT code, HSE06 single point with band energies (8 atoms, 75 k-points, bands at 2 k-points): 69 s on 16 vCPUs (AMD EPYC).", "Our DFT code, r²SCAN single point with band energies (8 atoms, 75 k-points, bands at 4 k-points): 9 s on 4 vCPUs (AMD EPYC).", "Our DFT code, r²SCAN DFPT Γ-point phonons, permittivity and Born charges with their ground state (8 atoms, 75 k-points, 6×6×6 k-mesh for the density and further k-points of its own for the field's response): 51 s on 16 vCPUs (AMD EPYC).", "pydefect, finite-size charge corrections, 88 runs: 2 to 3 s each on 4 vCPUs (AMD EPYC), summing to 3.0 min.", "Its runs, timed or not, include those on the perfect crystal, and any on an element, but not those behind its hull of competing phases."]}}